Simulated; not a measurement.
{"material": "amorphous SiO₂/largely crystalline HfO₂ with an oxide layer of 75% Al and 25% Gd", "family": "dipole layers between amorphous silica and largely crystalline hafnia", "design": {"dopant": "Al", "codopant": "Gd", "share": 25}, "added_cations_1e14_per_cm2": {"Al": 5.44, "Gd": 1.81}, "method": "Learned potentials made this structure. NEP89 quenched the two films, and PET-MAD relaxed them, and then, with every mass set to 25 u, melted the middle of the stack at 5000 K, held it at 3200 K for 4.5 ps, cooled it to 1400 K in 9 ps and then to 100 K, and relaxed it. r²SCAN in VASP at 420 eV (PAW, Γ point, dipole correction) then relaxed it for up to 12 steps, towards 0.12 eV/Å. Atoms tagged 0 stayed where the potentials put them, and those tagged 2 moved as one body. A threshold shift is the vacuum step of a blank, which is the same stack with a layer of HfO₂, less this stack's. The learned potential is poor for open 4f shells, so it melted Y in place of Gd, and only the DFT relaxation tells the two apart. There Gd is trivalent, with its 4f electrons held in the core, so their levels are left out of the gap. Our DFT code has no PAW file of Eu, Gd or Yb with 4f in the core, so VASP calculated these cells. The undoped ones are our DFT code's.", "check_against_measurements": "This method missed its check: for six elements, differences between mean shifts were 0.32 V off, where 0.25 was allowed and predicting no change gives 0.44. That supports a large change's direction, and not its size. The other quantities are unchecked. Measured with Al alone, in other stacks: +40 mV for each 10¹⁴/cm² (Suarez-Segovia et al., IEEE Electron Device Letters), and +0.12 V for 0.56 nm of its oxide (Zheng et al., IEEE Transactions on Electron Devices, 2022). Measured with Gd alone, in other stacks: about −0.35 V from a cap of unknown dose, though +0.11 V without the gate's silicon overlayer (Caraveo-Frescas et al., Applied Physics Letters, 2012).", "limits": "There is no silicon channel, gate metal or fixed charge, and the layer was put at the interface by hand. The potentials have no explicit long-range electrostatics. PET-MAD's energies favour large dipoles more than r²SCAN's do, so it probably exaggerates differences between layers. The slab's free faces can set its gap. The melt's height is fixed by an assumed volume for each oxide, which the added thickness mostly repeats.", "note": "This is one small glass. Its step scatters from glass to glass by 0.6 to 1.2 V, depending on the layer, so only the mean of many is a prediction. A state's shares are of its weight inside VASP's PAW spheres, and another division would give other shares.", "zero_of_the_shifts": "The blank only adds HfO₂ to HfO₂, which should shift nothing, yet its vacuum step lies 0.26 ± 0.05 V from that of the stack with no layer, for an unknown cause. So the zero of these shifts is unsure by about that much, and those from the blank were mostly more negative than the measured ones. This layer's mean shift is negative from the blank and positive from the stack with no layer, so the calculation doesn't show which way it moves a threshold.", "threshold_shift_of_all_cells_V": {"mean": -0.094, "standard_error": 0.076, "cells": 127, "mean_from_the_stack_with_no_layer": 0.171}, "r2SCAN": {"vacuum_step_hafnia_less_silica_eV": -1.461, "slab_gap_eV": 4.072, "highest_filled_state_shares": {"O": 0.97, "Si": 0.01, "Hf": 0.0, "Al": 0.0, "Gd": 0.02}, "lowest_empty_state_shares": {"O": 0.15, "Si": 0.0, "Hf": 0.85, "Al": 0.0, "Gd": 0.0}, "threshold_shift_V": -0.157, "largest_force_left_eV_per_angstrom": 0.06, "dopants": {"Al": {"effective_coordination_number": 3.98, "oxygen_bond_angstrom": 1.785, "share_of_its_oxygens_on_Si": 0.48, "share_of_its_oxygens_on_Hf": 0.57}, "Gd": {"effective_coordination_number": 5.9, "oxygen_bond_angstrom": 2.305, "share_of_its_oxygens_on_Si": 0.5, "share_of_its_oxygens_on_Hf": 0.58}}, "Si_O_Si_bridges": 42, "oxygens_on_one_Si": 13, "O_O_bonds": 0}, "structure_from_the_learned_potentials": {"cell_angstrom": [10.5, 10.5, 29.0], "elements": "O O O O O O Si Si O Si Si O Si Si O O O Si O O O O O Si O Si O O O O O O Si O O Si Si Si O Si O O O O Si O O O Si O O Si Si Si O Si O O O Si O Si O O O Si O O O Si O O O Hf O Hf O O Hf O O O O O Hf Hf O O O O O O Hf O Hf O O O O Hf O O O O O O Hf Hf Hf Hf O O Hf O O O Hf Hf O O O Hf O O O Hf Hf Hf O Hf O O O Hf Hf O O Hf O O O O O Hf O Al Gd Gd O O O Al O O O Al Al O O Al Al O O O", "tags": "01001011010111000000111110000110010111011001010100001110001000111111111121122112221212221211211211112221111212112222212221212222212112111211211111111111111111111111", "positions_angstrom": [[6.141, 8.973, 7.48], [10.251, 3.559, 12.251], [9.391, 1.949, 9.24], [10.166, 5.298, 6.434], [0.884, 7.822, 10.09], [6.963, 2.756, 8.593], [8.337, 3.211, 9.334], [1.342, 0.89, 13.672], [1.742, 6.793, 5.662], [4.742, 8.745, 10.584], [8.683, 5.002, 7.04], [8.621, 0.169, 11.279], [8.649, 3.569, 12.305], [1.143, 8.498, 14.236], [5.403, 3.307, 6.635], [3.148, 7.397, 7.839], [1.824, 9.548, 8.163], [3.17, 6.574, 6.434], [3.683, 3.306, 8.613], [4.172, 9.455, 9.229], [6.284, 8.837, 11.006], [0.072, 0.712, 12.687], [8.014, 4.851, 13.067], [3.103, 3.293, 10.084], [4.366, 7.14, 10.398], [0.199, 6.823, 6.184], [8.494, 9.266, 6.756], [4.538, 7.1, 5.706], [6.724, 8.22, 5.185], [3.273, 1.76, 10.565], [2.228, 4.287, 12.892], [7.877, 6.436, 6.819], [0.592, 8.653, 8.75], [1.631, 3.886, 10.38], [10.077, 9.801, 9.234], [9.03, 0.409, 9.701], [0.104, 7.489, 11.487], [6.41, 7.175, 15.358], [7.638, 0.006, 8.994], [6.597, 5.619, 12.938], [7.037, 5.722, 16.021], [3.407, 5.007, 6.686], [8.854, 4.558, 8.614], [0.404, 5.921, 11.693], [5.357, 8.448, 6.123], [5.508, 4.808, 13.872], [4.016, 9.436, 6.465], [5.14, 1.556, 12.327], [8.147, 7.855, 5.974], [7.968, 3.675, 6.355], [6.979, 1.038, 6.647], [7.304, 10.127, 7.468], [3.852, 0.802, 11.791], [5.055, 5.674, 10.198], [3.812, 0.785, 16.707], [4.506, 4.257, 7.601], [0.11, 7.644, 7.586], [5.345, 5.358, 8.515], [7.165, 8.503, 15.792], [3.329, 9.028, 7.914], [9.567, 7.525, 5.206], [6.842, 2.643, 6.983], [8.002, 3.602, 10.83], [7.968, 9.868, 13.415], [3.889, 9.689, 11.647], [8.952, 0.718, 13.022], [4.175, 4.383, 10.804], [9.033, 7.863, 11.476], [6.232, 5.705, 11.347], [1.049, 4.453, 11.842], [6.637, 7.061, 13.718], [2.722, 1.25, 12.923], [10.417, 3.464, 23.813], [4.075, 0.107, 18.574], [10.496, 4.481, 20.212], [10.415, 10.155, 22.288], [5.165, 9.036, 22.001], [5.06, 5.306, 18.251], [5.097, 7.042, 19.297], [5.165, 6.314, 21.801], [5.166, 3.785, 21.991], [6.913, 3.465, 23.811], [4.477, 2.771, 15.195], [8.665, 9.04, 21.995], [7.182, 10.113, 18.2], [6.915, 4.903, 22.281], [10.418, 6.271, 23.753], [10.413, 1.021, 23.765], [1.576, 3.976, 18.141], [1.664, 9.035, 21.996], [9.649, 6.181, 16.803], [3.494, 4.3, 20.228], [1.664, 7.562, 23.385], [2.967, 9.993, 20.093], [1.826, 3.1, 19.931], [8.666, 3.79, 21.999], [5.727, 1.069, 18.836], [8.381, 1.285, 18.78], [9.046, 10.076, 16.953], [10.096, 8.155, 17.047], [5.173, 1.064, 21.804], [8.665, 6.317, 21.799], [3.412, 8.711, 23.815], [8.337, 8.255, 18.221], [3.206, 7.332, 19.716], [2.274, 7.485, 14.73], [5.116, 3.408, 19.246], [1.665, 2.316, 23.39], [8.467, 7.909, 20.146], [5.164, 7.564, 23.388], [0.432, 1.709, 17.045], [8.928, 4.266, 18.204], [10.417, 4.901, 22.282], [3.416, 6.268, 23.757], [1.67, 6.312, 21.799], [10.413, 8.712, 23.812], [3.415, 10.149, 22.287], [10.258, 0.489, 18.471], [6.914, 6.271, 23.756], [6.916, 8.713, 23.814], [8.666, 1.069, 21.804], [1.588, 8.443, 19.798], [1.667, 3.782, 21.995], [0.136, 1.993, 19.759], [3.416, 3.462, 23.812], [3.416, 4.901, 22.282], [8.664, 7.567, 23.383], [5.167, 2.317, 23.386], [3.418, 1.02, 23.756], [8.777, 3.043, 19.778], [1.661, 1.062, 21.807], [1.568, 6.818, 17.36], [3.152, 4.853, 16.033], [6.915, 10.155, 22.289], [0.263, 5.45, 18.36], [1.03, 9.356, 17.996], [3.29, 2.104, 18.918], [8.666, 2.317, 23.39], [10.404, 7.174, 19.435], [1.112, 2.148, 14.693], [6.92, 1.022, 23.764], [6.687, 0.521, 16.198], [6.914, 6.756, 20.007], [5.131, 4.673, 16.05], [7.253, 9.606, 20.154], [10.01, 2.132, 15.568], [4.107, 3.314, 13.09], [2.425, 2.632, 16.509], [4.843, 6.861, 15.866], [10.27, 8.363, 15.116], [8.202, 2.157, 12.923], [7.983, 10.066, 15.324], [6.882, 3.675, 20.114], [1.636, 10.032, 14.486], [9.169, 0.822, 14.757], [7.804, 9.049, 11.79], [5.342, 1.616, 16.264], [5.689, 3.108, 17.271], [10.362, 9.737, 20.214], [8.538, 4.853, 16.521], [2.796, 6.586, 16.074], [9.102, 3.567, 15.577], [0.839, 8.316, 12.668], [5.286, 8.895, 18.347]]}, "structure_after_r2SCAN": {"cell_angstrom": [10.5, 10.5, 29.0], "elements": "O O O O O O Si Si O Si Si O Si Si O O O Si O O O O O Si O Si O O O O O O Si O O Si Si Si O Si O O O O Si O O O Si O O Si Si Si O Si O O O Si O Si O O O Si O O O Si O O O Hf O Hf O O Hf O O O O O Hf Hf O O O O O O Hf O Hf O O O O Hf O O O O O O Hf Hf Hf Hf O O Hf O O O Hf Hf O O O Hf O O O Hf Hf Hf O Hf O O O Hf Hf O O Hf O O O O O Hf O Al Gd Gd O O O Al O O O Al Al O O Al Al O O O", "tags": "01001011010111000000111110000110010111011001010100001110001000111111111121122112221212221211211211112221111212112222212221212222212112111211211111111111111111111111", "positions_angstrom": [[6.141, 8.973, 7.48], [10.283, 3.471, 12.23], [9.391, 1.949, 9.24], [10.166, 5.298, 6.434], [0.898, 7.814, 10.082], [6.963, 2.756, 8.593], [8.336, 3.207, 9.338], [1.419, 0.795, 13.664], [1.742, 6.793, 5.662], [4.781, 8.734, 10.57], [8.683, 5.002, 7.04], [8.653, 0.139, 11.288], [8.685, 3.488, 12.314], [1.261, 8.377, 14.227], [5.403, 3.307, 6.635], [3.148, 7.397, 7.839], [1.824, 9.548, 8.163], [3.17, 6.574, 6.434], [3.683, 3.306, 8.613], [4.172, 9.455, 9.229], [6.326, 8.815, 10.994], [0.142, 0.627, 12.681], [8.076, 4.789, 13.067], [3.122, 3.276, 10.087], [4.406, 7.13, 10.398], [0.199, 6.823, 6.184], [8.494, 9.266, 6.756], [4.538, 7.1, 5.706], [6.724, 8.22, 5.185], [3.304, 1.75, 10.58], [2.23, 4.268, 12.887], [7.877, 6.436, 6.819], [0.592, 8.653, 8.75], [1.641, 3.841, 10.368], [10.077, 9.801, 9.234], [9.032, 0.407, 9.705], [0.136, 7.425, 11.473], [6.529, 7.067, 15.4], [7.638, 0.006, 8.994], [6.66, 5.564, 12.956], [7.161, 5.605, 16.043], [3.407, 5.007, 6.686], [8.854, 4.558, 8.614], [0.381, 5.845, 11.626], [5.357, 8.448, 6.123], [5.596, 4.755, 13.91], [4.016, 9.436, 6.465], [5.21, 1.544, 12.286], [8.147, 7.855, 5.974], [7.968, 3.675, 6.355], [6.979, 1.038, 6.647], [7.304, 10.127, 7.468], [3.917, 0.781, 11.778], [5.079, 5.658, 10.208], [3.994, 0.631, 16.71], [4.506, 4.257, 7.601], [0.11, 7.644, 7.586], [5.345, 5.358, 8.515], [7.312, 8.38, 15.842], [3.329, 9.028, 7.914], [9.567, 7.525, 5.206], [6.842, 2.643, 6.983], [8.002, 3.533, 10.851], [8.049, 9.786, 13.426], [3.939, 9.667, 11.644], [9.022, 0.644, 13.037], [4.183, 4.38, 10.802], [9.075, 7.827, 11.483], [6.248, 5.67, 11.376], [1.056, 4.398, 11.824], [6.726, 6.992, 13.755], [2.795, 1.19, 12.928], [10.59, 3.262, 23.8], [4.238, -0.043, 18.578], [10.666, 4.316, 20.208], [10.588, 9.953, 22.275], [5.338, 8.834, 21.988], [5.223, 5.132, 18.283], [5.256, 6.88, 19.288], [5.338, 6.112, 21.789], [5.339, 3.583, 21.979], [7.086, 3.263, 23.798], [4.663, 2.662, 15.2], [8.838, 8.838, 21.982], [7.341, 9.974, 18.229], [7.088, 4.701, 22.269], [10.59, 6.069, 23.74], [10.586, 0.819, 23.752], [1.721, 3.838, 18.146], [1.837, 8.833, 21.983], [9.779, 6.055, 16.834], [3.664, 4.09, 20.233], [1.837, 7.36, 23.372], [3.15, 9.807, 20.096], [1.974, 2.95, 19.922], [8.839, 3.588, 21.986], [5.864, 0.94, 18.886], [8.535, 1.144, 18.795], [9.207, 9.942, 16.96], [10.259, 8.015, 17.048], [5.346, 0.862, 21.791], [8.838, 6.115, 21.786], [3.585, 8.509, 23.802], [8.526, 8.139, 18.24], [3.371, 7.171, 19.717], [2.41, 7.393, 14.742], [5.288, 3.199, 19.27], [1.838, 2.114, 23.377], [8.644, 7.751, 20.14], [5.337, 7.362, 23.375], [0.541, 1.572, 17.067], [9.084, 4.129, 18.22], [10.59, 4.699, 22.269], [3.589, 6.066, 23.744], [1.842, 6.11, 21.786], [10.586, 8.51, 23.799], [3.588, 9.947, 22.274], [10.403, 0.334, 18.479], [7.087, 6.069, 23.743], [7.088, 8.511, 23.801], [8.839, 0.867, 21.791], [1.758, 8.29, 19.796], [1.84, 3.58, 21.982], [0.297, 1.828, 19.768], [3.589, 3.26, 23.799], [3.589, 4.699, 22.269], [8.837, 7.365, 23.371], [5.34, 2.115, 23.373], [3.591, 0.818, 23.744], [8.952, 2.889, 19.779], [1.834, 0.86, 21.794], [1.697, 6.672, 17.346], [3.309, 4.734, 16.022], [7.088, 9.953, 22.276], [0.412, 5.31, 18.366], [1.188, 9.21, 18.009], [3.394, 1.911, 18.912], [8.838, 2.115, 23.378], [10.58, 7.01, 19.46], [1.203, 2.036, 14.709], [7.092, 0.82, 23.751], [6.846, 0.394, 16.244], [7.074, 6.636, 19.984], [5.276, 4.542, 16.097], [7.431, 9.454, 20.169], [10.121, 2.014, 15.599], [4.14, 3.294, 13.111], [2.58, 2.476, 16.528], [4.965, 6.755, 15.93], [10.4, 8.237, 15.126], [8.259, 2.083, 12.965], [8.121, 9.938, 15.344], [7.055, 3.514, 20.111], [1.728, 9.924, 14.451], [9.275, 0.718, 14.77], [7.849, 9.012, 11.785], [5.498, 1.482, 16.256], [5.811, 2.951, 17.298], [10.528, 9.564, 20.218], [8.668, 4.737, 16.546], [2.95, 6.47, 16.066], [9.207, 3.446, 15.597], [0.926, 8.175, 12.671], [5.459, 8.763, 18.379]]}, "run_times": ["melt and quench of 2 cells with the learned potential PET-MAD, 64 runs (164 atoms): 2,095 to 5,584 s each on 4 vCPUs (AMD EPYC, Intel Xeon).", "r²SCAN relaxation in VASP, 128 runs (164 atoms): 663 to 18,390 s each on 16 vCPUs (AMD EPYC, Intel Xeon).", "HSE06 single point in VASP, 4 runs (164 atoms): 1,049 to 1,639 s each on 16 vCPUs (AMD EPYC, Intel Xeon)."]}